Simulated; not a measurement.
{"title": "On bare amorphous Al₂O₃, BBr₃ hands one Br to one Al atom, while the rest of it bonds to an O atom", "sort": "barrier of a ligand's transfer to an oxide", "process": "A model of a step in thermal atomic layer etching. Materials and reagents are varied systematically, so this pair needn't be a known or workable etch.", "equation": "O* + BBr₃ → O–BBr₂* + Br*", "notation": "A star marks what is bound to the surface. Each gas is the one written molecule, though some would condense or form dimers, as those of Al and Ga do strongly.", "surface": "bare amorphous Al₂O₃. The reacting atom is one of the top Al atoms, chosen for its low coordination. It starts with 3 O as neighbours. Only paths that hand the ligand to that atom were searched.", "series": [{"series": "On oxides, BBr₃ hands one Br to a metal atom, while the rest of it bonds to an O atom", "what_changes": "the surface", "here": "bare amorphous Al₂O₃"}], "method": {"slab": "The slab was cut from a glass that the learned potential PET-MAD-S 1.6 quenched from the melt, and that r²SCAN+rVV10 relaxed to zero stress. Its lower part is held, and carries three split water molecules. That potential placed the water, and annealed the slab, and r²SCAN+rVV10 then chose among several forms. For this record DFT relaxed all but the 52 held atoms of the slab's 99 (Al₃₆H₆O₅₇), in a periodic cell of 10.36 by 10.70 Å at 90° (1.11 nm²) that is 27.5 Å high.", "dft": "Plane-wave PAW DFT, with a cutoff of 540 eV (around which the plane waves fade out), the Γ point alone, Gaussian smearing of 0.02 eV and a dipole correction. Each gas is one molecule in a box, at the same cutoff. Structures were converged on r²SCAN+rVV10's own forces, to 0.03 eV/Å unless a doubt says otherwise, by our optimiser, in which a learned potential only chooses the next point. Each energy is then a single point with a search for lower electronic states, magnetic ones included. The values in HSE06-D3(BJ), rev-vdW-DF2, RPBE and ωB97M-V are such single points on r²SCAN+rVV10's structures, and not those methods' own minima or saddles. RPBE has no dispersion term, so can put a state that dispersion binds, as it does a large adsorbed molecule, far too high.", "search": "Paths were searched with the potential PET-MAD (PET-MAD-S 1.6, learned from r²SCAN without spin), with D3(BJ) added. From 24 choices of reacting atoms it relaxed 192 poses with the bonds half made, tried to climb from 32 of them to saddles, and drove the bonds from 20 other starts, and found 22 paths, repeats included. The choices were of these sorts: B goes to a bridging O of the same Al atom; B goes to a bridging O that isn't bonded to that Al atom. One of the lowest paths was then tried in DFT. A lower path, or another reaction altogether, may exist. Any barrier between the gas and the path's start wasn't searched for in DFT.", "zero_point_terms": "They are harmonic, from the vibrations of 9 atoms at and around the reacting bonds, with all the others held."}, "known_errors": ["This sort of step hasn't been checked against measurements on surfaces.", "A search with twice the effort and another seed led DFT to a highest saddle or a product over 0.1 eV lower in 8 of 28 repeated cases (by up to 1.19 eV), and to another sort of outcome in 3. On bare oxides alone, it found a lower one in 4 of 7. A finer k-mesh changed 14 cases' energies by 0.003 eV on average (0.4% of their mean size), and by at most 0.01.", "Molecules and crystals passed our check of the changes between like cases, against measured or tabulated enthalpies, which include the vibrations that these energies lack. r²SCAN+rVV10's mean errors, with their shares of the enthalpies' mean size, were 0.17 eV (5%) for 19 sublimations of halides, 0.10 eV (9%) for 13 gaseous dimers and adducts, 0.31 eV (33%) for 9 gas reactions that each exchange two to four F for Cl (half of it from InF₃ alone) and 0.33 eV (35%) for 4 reactions that form gaseous acetylacetonates. In the first two groups its values mostly lie above the enthalpies. On r²SCAN+rVV10's structures the four shares were 4, 8, 50 and 52% in HSE06-D3(BJ); 11, 10, 39 and 46% in rev-vdW-DF2; 43, 42, 41 and 53% in RPBE; 4, 5, 35 and 24% in ωB97M-V.", "Energies are electronic ones, extrapolated to no smearing, with no zero-point, thermal or entropy terms and no spin–orbit coupling. They hold for this slab and coverage, and the slab's size wasn't varied for this case.", "Products in which the halogen has also taken the site of one of the surface's O weren't sought, so the series leave out the few that turned up. "], "doubts": ["This is one patch of 1.1 nm² of one glass, whose sites differ from each other and from other patches'."], "reacting_bonds": {"site_and_mechanism": "B goes to a bridging O of the same Al atom", "bonds_to_form": ["Br102–Al88", "B100–O71"], "bonds_to_break": ["B100–Br102"], "bonds_free_to_break_or_stay": ["O71–Al88"]}, "outcome": "No barrier was found along this path. DFT followed it downhill to the reacted state. It starts 0.29 eV below the reactants apart, with the gas's nearest atom 3.3 Å from one of the surface's. The gas can also stay whole, as the adsorbed complex, and the barrier from that is unknown.", "values": [{"quantity": "barrier from the path's start to its end", "definition": "No saddle was found, in r²SCAN+rVV10. The other methods didn't test that.", "eV": {"r²SCAN+rVV10": 0.0}}, {"quantity": "adsorption energy", "definition": "The energy of the adsorbed complex less that of the reactants apart. It's negative where the gas binds. That state is a chemically bound adduct, with B100–O90 formed. Only places near the reacting sites were searched.", "eV": {"r²SCAN+rVV10": -2.32, "HSE06-D3(BJ)": -2.5, "rev-vdW-DF2": -2.12, "RPBE": -1.23, "ωB97M-V": -2.34}, "agreement": "The slab's 4 methods with dispersion agree on the sign, and span 0.38 eV, or 16% of r²SCAN+rVV10's value. RPBE, without dispersion, has the same sign as r²SCAN+rVV10.", "zero_point_term_to_add_eV": {"r²SCAN+rVV10": 0.03}}, {"quantity": "reaction energy", "definition": "The energy of the path's end less that of the reactants apart. It's negative where the step releases energy. The product is the minimum in which this path ends, and may not be the lowest.", "eV": {"r²SCAN+rVV10": -3.04, "HSE06-D3(BJ)": -3.21, "rev-vdW-DF2": -2.74, "RPBE": -1.92, "ωB97M-V": -3.1}, "agreement": "The slab's 4 methods with dispersion agree on the sign, and span 0.47 eV, or 15% of r²SCAN+rVV10's value. RPBE, without dispersion, has the same sign as r²SCAN+rVV10.", "zero_point_term_to_add_eV": {"r²SCAN+rVV10": 0.04}}, {"quantity": "reaction energy to the lowest product found", "definition": "The same equation's energy, to a product that DFT relaxed from a given start, which was adapted from a like gas's structure on this face. No path to that product is given. This case's series take this value. Its route or site: B goes to a bridging O that isn't bonded to that Al atom. In it Al88 is bonded to O82, O61, O71 and Br102; O90 is bonded to B100, Al75 and Al89; B100 is bonded to O90, O71, Br101, Br102 and Al89; Br103 is bonded to Al75. In that product the ligand is mainly on another metal atom than the reacting one.", "eV": {"r²SCAN+rVV10": -3.41, "HSE06-D3(BJ)": -3.65, "rev-vdW-DF2": -3.12, "RPBE": -2.13, "ωB97M-V": -3.5}, "agreement": "The slab's 4 methods with dispersion agree on the sign, and span 0.53 eV, or 16% of r²SCAN+rVV10's value. RPBE, without dispersion, has the same sign as r²SCAN+rVV10."}], "states": {"about": "All of these are r²SCAN+rVV10's, unless a key names another method. An atom's number is its place in the cell, and a bonded neighbour is any atom within about 1.3 times the sum of the covalent radii, which at a saddle can be a mere contact. Energies count from the surface before the step, with any arriving gas far away. A slab's gap and edges are those of the whole thin slab at its k-points, surface states and underside included, so they aren't the material's own. Where a molecule has no bound empty level, its LUMO is a state of its box. The dipole is the whole cell's, and is positive where its positive end is on top.", "in_order": [{"state": "the surface before the step", "is": "a minimum", "lengths_Å": {"O71–Al88": 1.67}, "bonded_neighbours_Å": {"O71": "Al88 1.67, Al89 1.77", "Al88": "O71 1.67, O82 1.67, O61 1.76"}, "bader_charges_e": {"O71": -1.68, "Al88": 2.54}, "gap_eV": {"r²SCAN+rVV10": 4.33, "HSE06-D3(BJ)": 5.39}, "band_edges_from_the_vacuum_eV": {"r²SCAN+rVV10": {"highest_filled": -7.2, "lowest_empty": -2.87}, "HSE06-D3(BJ)": {"highest_filled": -8.03, "lowest_empty": -2.64}}, "dipole_e_Å": -0.65}, {"state": "the arriving gas", "is": "a molecule of BBr₃", "lengths_Å": {"B100–Br102": 1.9}, "bonded_neighbours_Å": {"B100": "Br103 1.90, Br101 1.90, Br102 1.90", "Br102": "B100 1.90"}, "bader_charges_e": {"B100": 1.73, "Br102": -0.58}, "homo_lumo_gap_eV": {"r²SCAN+rVV10": 4.63, "HSE06-D3(BJ)": 5.41}}, {"state": "the adsorbed complex", "is": "a minimum off the path, the lowest that was found with the gas whole, which may lie at another site", "energy_eV": -2.32, "lengths_Å": {"B100–Br102": 2.14, "B100–O90": 1.42, "Br102–Al88": 2.56}, "bonded_neighbours_Å": {"Al88": "O71 1.68, O82 1.69, O61 1.80, Br102 2.56", "O90": "B100 1.42, Al75 1.82, Al89 1.91", "B100": "O90 1.42, Br103 1.97, Br101 2.10, Br102 2.14", "Br102": "B100 2.14, Al88 2.56"}, "bader_charges_e": {"Al88": 2.55, "O90": -1.73, "B100": 1.8, "Br102": -0.6, "sum over the atoms from the gas": 0.03}, "gap_eV": {"r²SCAN+rVV10": 4.03, "HSE06-D3(BJ)": 4.99}, "dipole_e_Å": -0.78, "other_bonds_since_the_reactants": "Al63–O77, Al75–Br101 and O90–B100 formed, and Al54–O90 parted"}, {"state": "the path's start", "is": "no minimum, but the point from which DFT's free relaxation began, as the potential's search placed it", "energy_eV": -0.29, "lengths_Å": {"Br102–Al88": 3.74, "B100–O71": 3.34, "B100–Br102": 1.91, "O71–Al88": 1.67}}, {"state": "the path's end", "is": "a minimum", "energy_eV": -3.04, "lengths_Å": {"Br102–Al88": 2.28, "B100–O71": 1.35, "B100–Br102": 3.51, "O71–Al88": 1.85}, "bonded_neighbours_Å": {"O71": "B100 1.35, Al88 1.85, Al89 1.98", "Al88": "O82 1.70, O61 1.78, O71 1.85, Br102 2.28", "B100": "O71 1.35, Br103 1.90, Br101 1.93", "Br102": "Al88 2.28"}, "bader_charges_e": {"O71": -1.71, "Al88": 2.54, "B100": 2.01, "Br102": -0.81, "sum over the atoms from the gas": 0.02}, "gap_eV": {"r²SCAN+rVV10": 4.19, "HSE06-D3(BJ)": 4.97}, "dipole_e_Å": -0.79}]}, "structures": {"about": "Positions in Å of the reacting groups and the atoms that hold them, with the vacuum along +z. The minima and saddles are r²SCAN+rVV10's. The slab is periodic in its plane, so two bonded atoms may be printed a cell apart.", "the path's start": "O61 11.06 5.59 14.81; O71 8.76 6.79 16.13; O82 11.54 8.14 15.55; Al88 10.35 6.97 15.65; Al89 7.71 5.73 15.16; B100 8.38 7.09 19.44; Br101 8.06 5.23 19.67; Br102 10.17 7.74 19.31; Br103 6.93 8.31 19.41", "the path's end": "O61 11.07 5.57 14.83; O71 8.80 6.82 16.13; O82 11.42 8.17 15.30; Al88 10.65 6.84 16.02; Al89 7.64 5.62 15.06; B100 8.17 7.37 17.20; Br101 6.79 6.33 18.05; Br102 11.37 6.22 18.09; Br103 8.58 9.13 17.80"}, "run_times": ["search for a molecule's low forms with the learned potential OrbMol-v2 (4 atoms): 11 s on 8 vCPUs (AMD EPYC).", "search for the step's paths with the learned potential PET-MAD and D3(BJ) (103 atoms): 3,003 s on 16 vCPUs (AMD EPYC).", "r²SCAN+rVV10 relaxation, with the learned potential PET-MAD choosing the steps, 7 runs (99 to 103 atoms): 40 to 122 s each on 16 vCPUs (AMD EPYC, AMD EPYC 9755, Intel Xeon, Intel Xeon 6975P-C).", "r²SCAN+rVV10 single point, with a search for lower electronic states, 9 runs (99 to 103 atoms): 40 to 180 s each on 16 vCPUs (AMD EPYC, AMD EPYC 9755, Intel Xeon, Intel Xeon 6975P-C).", "r²SCAN+rVV10 relaxation of a molecule in the DFT code, with the learned potential PET-MAD choosing the steps (4 atoms): 33 s on 8 vCPUs (AMD EPYC).", "r²SCAN+rVV10 single point of a molecule in the DFT code, with a search for lower electronic states (4 atoms): 36 s on 8 vCPUs (AMD EPYC).", "r²SCAN+rVV10 search for saddles and their ends in the DFT code, with the learned potential PET-MAD choosing the steps (103 atoms): 213 s on 16 vCPUs (AMD EPYC).", "search for the lowest product with the learned potential PET-MAD and D3(BJ) (103 atoms): 352 s on 16 vCPUs (AMD EPYC).", "rev-vdW-DF2 single point of a molecule in the DFT code, with a search for lower electronic states (4 atoms): 14 s on 8 vCPUs (AMD EPYC).", "RPBE single point of a molecule in the DFT code, with a search for lower electronic states (4 atoms): 9 s on 8 vCPUs (AMD EPYC).", "HSE06-D3(BJ) single point of a molecule in the DFT code, with a search for lower electronic states (4 atoms): 16 s on 8 vCPUs (AMD EPYC).", "ωB97M-V single point of a molecule in the DFT code, with a search for lower electronic states (4 atoms): 49 s on 8 vCPUs (AMD EPYC).", "rev-vdW-DF2 single point, with a search for lower electronic states, 2 runs (99 to 103 atoms): 64 to 89 s each on 16 vCPUs (AMD EPYC 9755, Intel Xeon).", "RPBE single point, with a search for lower electronic states, 2 runs (99 to 103 atoms): 19 to 44 s each on 16 vCPUs (AMD EPYC, AMD EPYC 9755).", "HSE06-D3(BJ) single point, with a search for lower electronic states (99 atoms): 15 s on one H200.", "ωB97M-V single point, with a search for lower electronic states (99 atoms): 17 s on one H200.", "rev-vdW-DF2 single points on 2 structures in the DFT code, with a search for lower electronic states (103 atoms): 65 s on 16 vCPUs (AMD EPYC).", "RPBE single points on 2 structures in the DFT code, with a search for lower electronic states (103 atoms): 45 s on 16 vCPUs (AMD EPYC).", "HSE06-D3(BJ) single points on 2 structures in the DFT code, with a search for lower electronic states (103 atoms): 24 s on one H100.", "ωB97M-V single points on 2 structures in the DFT code, with a search for lower electronic states (103 atoms): 60 s on one H100.", "r²SCAN+rVV10 force constants by finite differences in the DFT code, 3 runs (99 to 103 atoms): 319 to 956 s each on 16 vCPUs (AMD EPYC, Intel Xeon).", "r²SCAN+rVV10 force constants by finite differences in the DFT code (4 atoms): 62 s on 8 vCPUs (AMD EPYC).", "HSE06-D3(BJ) single point, with a search for lower electronic states (103 atoms): 13 s on one H100.", "ωB97M-V single point, with a search for lower electronic states (103 atoms): 26 s on one H100."]}